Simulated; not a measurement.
{"formula": "CsPbCo2Cl8", "space_group": "R-3", "property": "magnetic ground state among collinear orders", "method": {"name": "r²SCAN+U+rVV10 (U = 2.3 eV on Co)", "program": "dft", "known_error": "On oxides and halides with a U in our tests, it told rightly whether a magnet has a net moment or is an antiferromagnet in 158 of 184, missed measured ordered moments by 0.3 μB on average, and gave an order to 10 of 11 that really have none. Its competing phases and elements may have used any of our builds. Put on one zero, their energies agreed within 0.13 meV per atom in nine of ten, but about one magnetic run in fifty ended in another state."}, "notes": ["The moments are spins alone, and a site's is that within a sphere whose radius is about 0.4 of its atom's shortest bond.", "A label such as Cl1 counts that element's sites, in the structure's order.", "The values with spin–orbit coupling rest on a further run, with no atom moved and the spins started along c. All the others leave it out.", "The polarisation is averaged over about 0.1 eV.", "Moments that are too large can reverse the polarisation's sign, as they do in iron."], "caution": "Some of these results are doubtful; see the notes after them.", "structure": {"cell": {"a": 6.454, "c": 27.581}, "sites": [["Cs", "3a", 0, 0, 0], ["Pb", "3b", 0, 0, 0.5], ["Co", "6c", 0, 0, 0.2512], ["Cl", "6c", 0, 0, 0.331], ["Cl", "18f", -0.0107, 0.349, 0.4426]], "relaxed_in": "r²SCAN+U+rVV10 (U = 2.3 eV on Co)", "starting_structure": "a calculated one from the Alexandria database"}, "values": {"magnetic_order": "ferromagnetic", "kind_of_order_is_decided_in_this_method": false, "net_moment_μB_per_formula_unit": 6.71, "magnetisation_T": 0.24, "site_moments_μB": {"Pb": 0.07, "Co": 2.61, "Cl1": 0.11, "Cl2": 0.09}, "spin_polarisation_at_fermi_level_percent": 26, "with_spin_orbit": {"sizes_of_spin_moments_μB": {"Co": 2.6}, "net_spin_moment_μB_per_formula_unit": 6.62}, "without_it_on_the_same_k_points": {"sizes_of_spin_moments_μB": {"Co": 2.61}, "net_spin_moment_μB_per_formula_unit": 6.67}, "list_of_orders": [{"order": "spins opposed in 1/3 of the Co–Co pairs at 5.87 Å and 2/3 at 5.97 Å", "energy_meV_per_magnetic_atom": -0.5}, {"order": "spins opposed in 2/3 of the Co–Co pairs at 5.87 Å and 2/3 at 5.97 Å", "energy_meV_per_magnetic_atom": -0.3}, {"order": "parallel spins", "energy_meV_per_magnetic_atom": 0}, {"order": "spins opposed in all of the Co–Co pairs at 5.87 Å and none at 5.97 Å", "energy_meV_per_magnetic_atom": 1.9}]}, "ground_state": {"method": "r²SCAN+U+rVV10", "program": "dft", "energy_above_hull_meV_per_atom": 95}, "notes_on_the_results": {"notes": ["By their coarse meshes of k-points, the list's energies can be several meV off.", "The magnetic order is undecided, since the lowest states are too close to rank with confidence. One of them has opposed spins and no net moment, and the values are for another.", "No state is clearly lower than this one, of those found from nine collinear starts. The list's distances and energies, per Co, are from rougher runs with fewer k-points, on the structure relaxed from parallel spins. With the full k-points, and relaxed only where that promised a gain, the best other state lies 0.3 meV per Co lower. That is so slight that parallel spins are shown by convention. The list leaves out further states, from +6.5 up.", "The electrons with a U may settle in several states, and this is the lowest that a search found in this cell.", "The ground state's Fermi level lies about 0.2 eV below a gap of about 2.7 eV, with 1 hole between them for every 12 atoms. The majority spin has a gap of 4.67 eV, with the Fermi level within 0.05 eV of its lower edge.", "The crystal comes out as a metal with its U, which suits insulators: a U favours moments, and an order of charges or orbitals that would open a gap can be missed."]}}